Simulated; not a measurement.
{"formula": "RbVO(PO4)", "space_group": "P2_12_12_1", "property": "infrared spectrum", "method": {"name": "r²SCAN+U (U = 1 eV on V), from the harmonic vibrations at Γ and the Born charges, with those charges from Berry phases, and with the electronic permittivity in HSE06", "program": "dft", "known_error": "In our tests of r²SCAN on 200 measured infrared and Raman lines of 41 crystals, half of the frequencies were within 1.6% and nine in ten within 7%, soft ones worst, but no intensity was compared with a measurement; none of those tests was on a magnet."}, "notes": ["In our tests HSE06's electronic permittivity was 5% below the measured one in MnO, and 7 to 25% below PBEsol+U's in four oxides.", "By symmetry, the optical modes are 24A, seen in Raman spectra alone; and 23B1 + 23B2 + 23B3, seen in both Raman and infrared spectra.", "Only a few kinds of bond are examined in naming a mode's motion, so it may also stretch others.", "The lines are at their harmonic, transverse frequencies. Stability away from Γ wasn't calculated. Intensities are areas, averaged over directions and for a mole of the formula as it's written. A relative one has the largest as 100, and is null where symmetry forbids the line. Brackets give the direction of the field that is absorbed. Only the main shares of the kinetic energy are given.", "The remaining notes are on the crystal's structure and ground state.", "A real form can lie above another if it is made at high pressure or temperature. DFT can also misrank two forms, as r²SCAN puts rutile above anatase, and hcp Co above bcc.", "r²SCAN+U can choose the wrong magnetic order, or give one to a crystal that really has none.", "A U can give moments to a compound with one d electron that really has none, as it does the metal SrVO₃, and VO₂, whose ions really pair."], "caution": "Some of these results are doubtful; see the notes after them.", "structure": {"cell": {"a": 7.622, "b": 7.925, "c": 8.335}, "sites": [["Rb", "4a", 0.1204, 0.045, 0.2725], ["V", "4a", 0.1119, 0.4625, 0.621], ["P", "4a", 0.1249, 0.3197, 0.9036], ["O", "4a", 0.0203, 0.93, 0.6752], ["O", "4a", 0.0619, 0.1405, 0.9352], ["O", "4a", 0.0682, 0.3318, 0.4811], ["O", "4a", 0.1886, 0.3933, 0.0639], ["O", "4a", 0.232, 0.669, 0.272]], "relaxed_in": "r²SCAN+U (U = 1 eV on V)", "starting_structure": "a measured one from the Crystallography Open Database"}, "values": {"infrared_active_lines": 69, "strongest_line_cm-1": 1038, "its_intensity_km_per_mol": 946, "total_intensity_km_per_mol": 4834, "highest_polar_longitudinal_frequency_cm-1": 1172, "lines": [{"frequency_cm-1": 61, "symmetry": "A", "relative_intensity": null, "raman_active": true, "kinetic_energy": "Rb 86%"}, {"frequency_cm-1": 65, "symmetry": "B2 (∥ b)", "relative_intensity": 0, "raman_active": true, "kinetic_energy": "Rb 51%, O 36%"}, {"frequency_cm-1": 67, "symmetry": "A", "relative_intensity": null, "raman_active": true, "kinetic_energy": "Rb 63%, O 22%"}, {"frequency_cm-1": 67, "symmetry": "B3 (∥ a)", "relative_intensity": 0, "raman_active": true, "kinetic_energy": "Rb 73%, O 16%"}, {"frequency_cm-1": 76, "symmetry": "B1 (∥ c)", "relative_intensity": 0, "raman_active": true, "kinetic_energy": "Rb 96%"}, {"frequency_cm-1": 78, "symmetry": "B2 (∥ b)", "relative_intensity": 0, "raman_active": true, "kinetic_energy": "Rb 91%"}, {"frequency_cm-1": 78, "symmetry": "A", "relative_intensity": null, "raman_active": true, "kinetic_energy": "O 41%, Rb 37%"}, {"frequency_cm-1": 83, "symmetry": "B3 (∥ a)", "relative_intensity": 0, "raman_active": true, "kinetic_energy": "Rb 94%"}, {"frequency_cm-1": 86, "symmetry": "B2 (∥ b)", "relative_intensity": 2, "raman_active": true, "kinetic_energy": "Rb 59%, O 28%"}, {"frequency_cm-1": 87, "symmetry": "B1 (∥ c)", "relative_intensity": 0, "raman_active": true, "kinetic_energy": "Rb 59%, O 26%"}, {"frequency_cm-1": 90, "symmetry": "B1 (∥ c)", "relative_intensity": 2, "raman_active": true, "kinetic_energy": "Rb 71%, O 18%"}, {"frequency_cm-1": 93, "symmetry": "A", "relative_intensity": null, "raman_active": true, "kinetic_energy": "O 46%, Rb 29%, V 20%"}, {"frequency_cm-1": 95, "symmetry": "A", "relative_intensity": null, "raman_active": true, "kinetic_energy": "O 69%, P 21%"}, {"frequency_cm-1": 98, "symmetry": "B3 (∥ a)", "relative_intensity": 0, "raman_active": true, "kinetic_energy": "O 58%, Rb 30%"}, {"frequency_cm-1": 100, "symmetry": "A", "relative_intensity": null, "raman_active": true, "kinetic_energy": "Rb 80%"}, {"frequency_cm-1": 107, "symmetry": "B1 (∥ c)", "relative_intensity": 0, "raman_active": true, "kinetic_energy": "O 54%, Rb 26%, V 19%"}, {"frequency_cm-1": 107, "symmetry": "B2 (∥ b)", "relative_intensity": 0, "raman_active": true, "kinetic_energy": "O 57%, Rb 24%"}, {"frequency_cm-1": 118, "symmetry": "B2 (∥ b)", "relative_intensity": 0, "raman_active": true, "kinetic_energy": "O 58%, Rb 32%"}, {"frequency_cm-1": 119, "symmetry": "B3 (∥ a)", "relative_intensity": 2, "raman_active": true, "kinetic_energy": "O 42%, Rb 37%"}, {"frequency_cm-1": 127, "symmetry": "B1 (∥ c)", "relative_intensity": 0, "raman_active": true, "kinetic_energy": "O 70%, V 23%"}, {"frequency_cm-1": 133, "symmetry": "B3 (∥ a)", "relative_intensity": 1, "raman_active": true, "kinetic_energy": "O 57%, Rb 21%, P 18%"}, {"frequency_cm-1": 144, "symmetry": "A", "relative_intensity": null, "raman_active": true, "kinetic_energy": "O 61%, V 28%"}, {"frequency_cm-1": 146, "symmetry": "B1 (∥ c)", "relative_intensity": 0, "raman_active": true, "kinetic_energy": "O 74%"}, {"frequency_cm-1": 149, "symmetry": "B3 (∥ a)", "relative_intensity": 0, "raman_active": true, "kinetic_energy": "O 64%, V 18%"}, {"frequency_cm-1": 153, "symmetry": "B2 (∥ b)", "relative_intensity": 0, "raman_active": true, "kinetic_energy": "O 64%, V 26%"}, {"frequency_cm-1": 179, "symmetry": "B2 (∥ b)", "relative_intensity": 0, "raman_active": true, "kinetic_energy": "O 68%, P 26%"}, {"frequency_cm-1": 180, "symmetry": "B1 (∥ c)", "relative_intensity": 0, "raman_active": true, "kinetic_energy": "O 73%, P 21%"}, {"frequency_cm-1": 185, "symmetry": "B3 (∥ a)", "relative_intensity": 0, "raman_active": true, "kinetic_energy": "O 87%"}, {"frequency_cm-1": 186, "symmetry": "A", "relative_intensity": null, "raman_active": true, "kinetic_energy": "O 90%"}, {"frequency_cm-1": 191, "symmetry": "B1 (∥ c)", "relative_intensity": 0, "raman_active": true, "kinetic_energy": "O 72%, P 15%"}, {"frequency_cm-1": 216, "symmetry": "B3 (∥ a)", "relative_intensity": 0, "raman_active": true, "kinetic_energy": "O 72%, V 27%"}, {"frequency_cm-1": 218, "symmetry": "A", "relative_intensity": null, "raman_active": true, "kinetic_energy": "O 77%"}, {"frequency_cm-1": 228, "symmetry": "B2 (∥ b)", "relative_intensity": 0, "raman_active": true, "kinetic_energy": "O 87%"}, {"frequency_cm-1": 242, "symmetry": "B2 (∥ b)", "relative_intensity": 0, "raman_active": true, "kinetic_energy": "O 70%, V 21%"}, {"frequency_cm-1": 246, "symmetry": "B3 (∥ a)", "relative_intensity": 0, "raman_active": true, "kinetic_energy": "O 85%"}, {"frequency_cm-1": 249, "symmetry": "A", "relative_intensity": null, "raman_active": true, "kinetic_energy": "O 76%, V 16%"}, {"frequency_cm-1": 253, "symmetry": "B1 (∥ c)", "relative_intensity": 1, "raman_active": true, "kinetic_energy": "O 74%, V 22%"}, {"frequency_cm-1": 258, "symmetry": "B3 (∥ a)", "relative_intensity": 0, "raman_active": true, "kinetic_energy": "O 75%"}, {"frequency_cm-1": 263, "symmetry": "B1 (∥ c)", "relative_intensity": 0, "raman_active": true, "kinetic_energy": "O 89%"}, {"frequency_cm-1": 284, "symmetry": "A", "relative_intensity": null, "raman_active": true, "kinetic_energy": "O 72%, P 17%"}, {"frequency_cm-1": 286, "symmetry": "B2 (∥ b)", "relative_intensity": 0, "raman_active": true, "kinetic_energy": "O 75%, P 17%"}, {"frequency_cm-1": 287, "symmetry": "A", "relative_intensity": null, "raman_active": true, "kinetic_energy": "O 68%, V 21%"}, {"frequency_cm-1": 308, "symmetry": "B2 (∥ b)", "relative_intensity": 4, "raman_active": true, "kinetic_energy": "O 66%, V 29%"}, {"frequency_cm-1": 336, "symmetry": "B3 (∥ a)", "relative_intensity": 0, "raman_active": true, "kinetic_energy": "O 79%"}, {"frequency_cm-1": 338, "symmetry": "B1 (∥ c)", "relative_intensity": 1, "raman_active": true, "kinetic_energy": "O 80%"}, {"frequency_cm-1": 344, "symmetry": "B2 (∥ b)", "relative_intensity": 0, "raman_active": true, "kinetic_energy": "O 88%"}, {"frequency_cm-1": 347, "symmetry": "A", "relative_intensity": null, "raman_active": true, "kinetic_energy": "O 66%, V 32%"}, {"frequency_cm-1": 351, "symmetry": "B1 (∥ c)", "relative_intensity": 0, "raman_active": true, "kinetic_energy": "O 68%, V 20%"}, {"frequency_cm-1": 367, "symmetry": "B3 (∥ a)", "relative_intensity": 11, "raman_active": true, "kinetic_energy": "O 46%, V 43%"}, {"frequency_cm-1": 383, "symmetry": "B3 (∥ a)", "relative_intensity": 0, "raman_active": true, "kinetic_energy": "O 93%"}, {"frequency_cm-1": 385, "symmetry": "B2 (∥ b)", "relative_intensity": 9, "raman_active": true, "kinetic_energy": "O 62%, V 32%"}, {"frequency_cm-1": 388, "symmetry": "A", "relative_intensity": null, "raman_active": true, "kinetic_energy": "O 79%, V 17%"}, {"frequency_cm-1": 396, "symmetry": "B1 (∥ c)", "relative_intensity": 16, "raman_active": true, "kinetic_energy": "O 68%, V 31%"}, {"frequency_cm-1": 407, "symmetry": "B1 (∥ c)", "relative_intensity": 6, "raman_active": true, "kinetic_energy": "V 49%, O 44%"}, {"frequency_cm-1": 414, "symmetry": "A", "relative_intensity": null, "raman_active": true, "kinetic_energy": "O 61%, V 37%"}, {"frequency_cm-1": 422, "symmetry": "B3 (∥ a)", "relative_intensity": 0, "raman_active": true, "kinetic_energy": "V 63%, O 29%"}, {"frequency_cm-1": 439, "symmetry": "B2 (∥ b)", "relative_intensity": 20, "raman_active": true, "kinetic_energy": "O 48%, V 47%"}, {"frequency_cm-1": 523, "symmetry": "A", "relative_intensity": null, "raman_active": true, "kinetic_energy": "O 84%"}, {"frequency_cm-1": 532, "symmetry": "B2 (∥ b)", "relative_intensity": 3, "raman_active": true, "kinetic_energy": "O 80%, P 18%"}, {"frequency_cm-1": 534, "symmetry": "B3 (∥ a)", "relative_intensity": 3, "raman_active": true, "kinetic_energy": "O 77%, P 21%"}, {"frequency_cm-1": 535, "symmetry": "B1 (∥ c)", "relative_intensity": 17, "raman_active": true, "kinetic_energy": "O 87%"}, {"frequency_cm-1": 555, "symmetry": "A", "relative_intensity": null, "raman_active": true, "kinetic_energy": "O 63%, P 29%"}, {"frequency_cm-1": 558, "symmetry": "B3 (∥ a)", "relative_intensity": 3, "raman_active": true, "kinetic_energy": "O 79%, P 16%"}, {"frequency_cm-1": 559, "symmetry": "A", "relative_intensity": null, "raman_active": true, "kinetic_energy": "O 81%"}, {"frequency_cm-1": 560, "symmetry": "B2 (∥ b)", "relative_intensity": 1, "raman_active": true, "kinetic_energy": "O 71%, P 16%"}, {"frequency_cm-1": 566, "symmetry": "B1 (∥ c)", "relative_intensity": 8, "raman_active": true, "kinetic_energy": "O 64%, P 23%"}, {"frequency_cm-1": 578, "symmetry": "B3 (∥ a)", "relative_intensity": 17, "raman_active": true, "kinetic_energy": "O 74%"}, {"frequency_cm-1": 586, "symmetry": "B1 (∥ c)", "relative_intensity": 0, "raman_active": true, "kinetic_energy": "O 85%"}, {"frequency_cm-1": 589, "symmetry": "B2 (∥ b)", "relative_intensity": 3, "raman_active": true, "kinetic_energy": "O 84%"}, {"frequency_cm-1": 643, "symmetry": "B2 (∥ b)", "relative_intensity": 5, "raman_active": true, "kinetic_energy": "O 72%, P 23%"}, {"frequency_cm-1": 648, "symmetry": "B1 (∥ c)", "relative_intensity": 26, "raman_active": true, "kinetic_energy": "O 71%, P 25%"}, {"frequency_cm-1": 657, "symmetry": "A", "relative_intensity": null, "raman_active": true, "kinetic_energy": "O 70%, P 25%"}, {"frequency_cm-1": 662, "symmetry": "B3 (∥ a)", "relative_intensity": 0, "raman_active": true, "kinetic_energy": "O 79%, P 15%"}, {"frequency_cm-1": 957, "symmetry": "B2 (∥ b)", "relative_intensity": 10, "raman_active": true, "kinetic_energy": "O 90%", "motion": "stretches P–O"}, {"frequency_cm-1": 960, "symmetry": "A", "relative_intensity": null, "raman_active": true, "kinetic_energy": "O 88%", "motion": "stretches P–O"}, {"frequency_cm-1": 963, "symmetry": "B1 (∥ c)", "relative_intensity": 3, "raman_active": true, "kinetic_energy": "O 96%", "motion": "stretches P–O"}, {"frequency_cm-1": 963, "symmetry": "B3 (∥ a)", "relative_intensity": 0, "raman_active": true, "kinetic_energy": "O 93%", "motion": "stretches P–O"}, {"frequency_cm-1": 979, "symmetry": "B3 (∥ a)", "relative_intensity": 45, "raman_active": true, "kinetic_energy": "O 62%, P 36%", "motion": "stretches P–O"}, {"frequency_cm-1": 983, "symmetry": "A", "relative_intensity": null, "raman_active": true, "kinetic_energy": "O 67%, P 32%", "motion": "stretches P–O"}, {"frequency_cm-1": 987, "symmetry": "B1 (∥ c)", "relative_intensity": 0, "raman_active": true, "kinetic_energy": "O 61%, P 36%", "motion": "stretches P–O"}, {"frequency_cm-1": 991, "symmetry": "B2 (∥ b)", "relative_intensity": 11, "raman_active": true, "kinetic_energy": "O 64%, P 34%", "motion": "stretches P–O"}, {"frequency_cm-1": 1009, "symmetry": "B2 (∥ b)", "relative_intensity": 21, "raman_active": true, "kinetic_energy": "O 72%, V 20%", "motion": "stretches V–O"}, {"frequency_cm-1": 1015, "symmetry": "B1 (∥ c)", "relative_intensity": 20, "raman_active": true, "kinetic_energy": "O 71%, V 21%", "motion": "stretches V–O"}, {"frequency_cm-1": 1025, "symmetry": "B3 (∥ a)", "relative_intensity": 4, "raman_active": true, "kinetic_energy": "O 70%, V 20%", "motion": "stretches V–O"}, {"frequency_cm-1": 1028, "symmetry": "A", "relative_intensity": null, "raman_active": true, "kinetic_energy": "O 62%, P 30%", "motion": "stretches P–O"}, {"frequency_cm-1": 1032, "symmetry": "A", "relative_intensity": null, "raman_active": true, "kinetic_energy": "O 71%, V 17%", "motion": "stretches V–O"}, {"frequency_cm-1": 1038, "symmetry": "B1 (∥ c)", "relative_intensity": 100, "raman_active": true, "kinetic_energy": "O 60%, P 39%", "motion": "stretches P–O"}, {"frequency_cm-1": 1042, "symmetry": "B3 (∥ a)", "relative_intensity": 32, "raman_active": true, "kinetic_energy": "O 63%, P 33%", "motion": "stretches P–O"}, {"frequency_cm-1": 1080, "symmetry": "A", "relative_intensity": null, "raman_active": true, "kinetic_energy": "O 64%, P 36%", "motion": "stretches P–O"}, {"frequency_cm-1": 1090, "symmetry": "B2 (∥ b)", "relative_intensity": 87, "raman_active": true, "kinetic_energy": "O 62%, P 37%", "motion": "stretches P–O"}, {"frequency_cm-1": 1123, "symmetry": "B2 (∥ b)", "relative_intensity": 6, "raman_active": true, "kinetic_energy": "O 62%, P 34%", "motion": "stretches P–O"}, {"frequency_cm-1": 1142, "symmetry": "B3 (∥ a)", "relative_intensity": 3, "raman_active": true, "kinetic_energy": "O 62%, P 36%", "motion": "stretches P–O"}, {"frequency_cm-1": 1157, "symmetry": "B1 (∥ c)", "relative_intensity": 0, "raman_active": true, "kinetic_energy": "O 62%, P 36%", "motion": "stretches P–O"}]}, "ground_state": {"method": "r²SCAN+U", "program": "dft", "energy_above_hull_meV_per_atom": 22, "magnetic_order": "ferromagnetic", "kind_of_order_is_decided_in_this_method": false}, "notes_on_the_results": {"notes": ["The second strongest line, at 1090 cm⁻¹, is 87% as strong as the strongest, so a small error could make them change places.", "The Born charges, as means over directions and each element's atoms, are 1.31 for Rb, 3.00 for V, 3.54 for P and −1.57 for O. A line's dipole needn't follow from the mean Born charges, since their principal values run from 2.49 to 3.68 for V, from 2.11 to 4.34 for P and from −3.39 to −0.63 for O.", "The remaining notes are on the crystal's structure and ground state.", "The crystal lies 22 meV per atom above another structure of this formula, one built by analogy with a form of RbTiPO₅, in space group Pna2_1.", "The magnetic order is undecided, since the lowest states are too close to rank with confidence.", "The gap depends on the order: in r²SCAN+U and on the same k-points, another state, with opposed spins and no net moment, has a gap that is 0.08 eV wider."]}, "run_times": {"this_property": ["r²SCAN+U finite-difference Γ-point phonons with their ground state (32 atoms, 36 k-points, spin-polarised): 43 min on 16 vCPUs (Intel Xeon).", "r²SCAN+U single point with Berry-phase polarisation, 49 runs (32 atoms, 4×4×4 k-mesh, spin-polarised): 29 s to 2.8 min each on 16 vCPUs, summing to 66 min.", "HSE06 single point (32 atoms, 3×3×3 k-mesh, spin-polarised): 15 min on 16 vCPUs (Intel Xeon).", "HSE06 DFPT permittivity and Born charges with their ground state (32 atoms, 3×3×3 k-mesh, further k-points of its own for the field's response, spin-polarised): 19 min on 32 vCPUs (Intel Xeon).", "Together these used 43 vCPU-hours."]}}